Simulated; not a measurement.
{"formula": "Cs2PdRh2S4", "space_group": "Fmmm", "property": "magnetic ground state among collinear orders", "method": {"name": "r²SCAN+rVV10", "program": "dft", "known_error": "On insulators without a U in our tests, it told rightly whether a magnet has a net moment or is an antiferromagnet in 124 of 135, missed measured ordered moments by 0.4 μB on average, and gave an order to 9 of 22 that really have none. Its competing phases and elements may have used any of our builds. Put on one zero, their energies agreed within 0.13 meV per atom in nine of ten, but about one magnetic run in fifty ended in another state."}, "notes": ["The moments are spins alone, and a site's is that within a sphere whose radius is about 0.4 of its atom's shortest bond."], "caution": "Some of these results are doubtful; see the notes after them.", "structure": {"cell": {"a": 6.044, "b": 10.585, "c": 14.293}, "sites": [["Cs", "8i", 0, 0, 0.3379], ["Pd", "4a", 0, 0, 0], ["Rh", "8e", 0.25, 0.25, 0], ["S", "16m", 0, 0.1674, 0.1085]], "relaxed_in": "r²SCAN+rVV10", "starting_structure": "a calculated one from the Open Quantum Materials Database"}, "values": {"magnetic_order": "antiferromagnetic", "kind_of_order_is_decided_in_this_method": false, "net_moment_μB_per_formula_unit": 0.0, "site_moments_μB": {"Pd": [0.09, -0.09], "Rh": [0.67, -0.67], "S": [0.07, -0.07]}, "list_of_orders": [{"order": "the ground state's order (spins opposed in none of the Rh–Rh pairs at 3.02 Å, none at 5.29 Å and all at 7.15 Å)", "energy_meV_per_magnetic_atom": -0.6}, {"order": "parallel spins", "energy_meV_per_magnetic_atom": 0}, {"order": "spins opposed in none of the Rh–Rh pairs at 3.02 Å, all at 5.29 Å and all at 7.15 Å", "energy_meV_per_magnetic_atom": 4.4}, {"order": "spins opposed in none of the Rh–Rh pairs at 3.02 Å, all at 5.29 Å and half at 7.15 Å", "energy_meV_per_magnetic_atom": 4.7}, {"order": "spins opposed in all of the Rh–Rh pairs at 3.02 Å, none at 5.29 Å and all at 7.15 Å (0.4 μB on Rh)", "energy_meV_per_magnetic_atom": 79}]}, "ground_state": {"method": "r²SCAN+rVV10", "program": "dft", "energy_above_hull_meV_per_atom": 28}, "notes_on_the_results": {"notes": ["By their coarse meshes of k-points, the list's energies can be several meV off.", "The magnetic order is undecided, since the lowest states are too close to rank with confidence. One of them has a net moment of 2.0 μB per formula unit, and the values are for another. Spins are parallel out to 6.09 Å, and opposed in all of the Rh–Rh pairs at 7.15 Å and in all at 7.76 Å. The spins form alternating (001) layers, 7.1 Å apart.", "This is the lowest state found from 13 collinear starts. The list's distances and energies, per Rh, are from rougher runs with fewer k-points, on the structure relaxed from parallel spins. With the full k-points, and relaxed only where that promised a gain, this state lies 0.6 meV per Rh below parallel spins. Relaxing this order promised next to no gain, so its structure is the one to which the parallel start relaxed. In the rougher runs, an opposed order at −0.6 meV per Rh has a gap in r²SCAN+rVV10 that is 0.05 eV wider than parallel spins'. The list leaves out further states, from +4.8 up.", "Calculated moments can open a gap as narrow as this crystal's in one that is really a metal, as r²SCAN's do in TaSe₂, though a real gap may also be wider.", "The ground state leaves out spin–orbit coupling, which is strong on Rh, and can change or remove the moments, and with them the order and any gap."]}}